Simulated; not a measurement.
{"formula": "Sr4Ru2O9", "space_group": "P321", "property": "dielectric response", "method": {"name": "r²SCAN finite displacements for the vibrations and the Born charges, by forces and Berry phases, and HSE06 perturbation theory for the electronic permittivity, at 0 K, in its magnetic order", "program": "dft", "known_error": "In our tests of this method on magnetic insulators in which HSE06 gave a value, most of them with a U, the electronic permittivity was typically 5% from the measured one (12 crystals, whose mean errors reached 10%), and the static one typically 7% (15, many measured at room temperature, whose mean errors reached 21%), but no tested crystal had a moment on a 4d or 5d metal."}, "notes": ["Perturbation theory here doesn't take r²SCAN with spin, so the electronic permittivity is HSE06's, on the same structure.", "The indices and the reflectance, at normal incidence, hold well below the gap and above the vibrations, and the polarisability is by Clausius and Mossotti's relation. A single permittivity is a mean over directions, and the single index and the reflectance follow from the mean electronic permittivity. The principal indices are listed lowest first, and the birefringence is their spread.", "Tensors have x along a and y in the plane of a and b, and a Born tensor is that of the atom at its site's listed position, with a row for each direction of the field. An element's sites are numbered in the structure's order.", "The listed frequencies are harmonic, at Γ and transverse, with each degenerate set given once. Stability away from Γ wasn't calculated.", "The static permittivity is for a cell that keeps its shape, so it leaves out any part from a piezoelectric strain.", "The remaining notes are on the crystal's structure and ground state.", "r²SCAN can choose the wrong magnetic order, or give one to a crystal that really has none."], "caution": "Some of these results are doubtful; see the notes after them.", "structure": {"cell": {"a": 9.653, "c": 8.107}, "sites": [["Sr", "3e", 0.3239, 0, 0], ["Sr", "3f", 0.3491, 0, 0.5], ["Sr", "6g", 0.018, 0.6819, 0.2466], ["Ru", "2c", 0, 0, 0.1717], ["Ru", "2d", "1/3", "2/3", 0.0728], ["Ru", "2d", "1/3", "2/3", 0.4146], ["O", "3e", 0.8456, 0, 0], ["O", "6g", 0.0096, 0.177, 0.7189], ["O", "6g", 0.1623, 0.5155, 0.2456], ["O", "6g", 0.1754, 0.684, 0.961], ["O", "6g", 0.1739, 0.6871, 0.5273]], "relaxed_in": "r²SCAN", "starting_structure": "a calculated one from the Materials Project"}, "values": {"static_permittivity": 13.6, "electronic_permittivity": 4.22, "ionic_permittivity": 9.43, "refractive_index": 2.05, "principal_refractive_indices": [2.03, 2.067, 2.067], "birefringence": 0.038, "reflectance_below_the_gap": 0.119, "electronic_polarisability_Å3_per_formula_unit": 27.0, "static_permittivity_tensor": [[14.7, 0, 0], [0, 14.7, 0], [0, 0, 11.6]], "electronic_permittivity_tensor": [[4.27, 0, 0], [0, 4.27, 0], [0, 0, 4.12]], "born_charges_e": [{"site": "Sr1", "mean": 2.5, "tensor": [[2.85, 0, 0], [0, 2.83, -0.52], [0, -0.76, 1.82]]}, {"site": "Sr2", "mean": 2.85, "tensor": [[2.64, 0, 0], [0, 3.0, 0.6], [0, 0.77, 2.91]]}, {"site": "Sr3", "mean": 2.76, "tensor": [[3.02, -0.13, 0.22], [-0.02, 2.73, -0.24], [0.32, -0.33, 2.52]]}, {"site": "Ru1", "mean": 4.25, "tensor": [[4.11, 0.03, 0], [-0.03, 4.11, 0], [0, 0, 4.54]]}, {"site": "Ru2", "mean": 4.11, "tensor": [[4.09, -0.12, 0], [0.12, 4.09, 0], [0, 0, 4.16]]}, {"site": "Ru3", "mean": 4.41, "tensor": [[4.09, -0.24, 0], [0.24, 4.09, 0], [0, 0, 5.05]]}, {"site": "O1", "mean": -2.1, "tensor": [[-2.71, 0, 0], [0, -1.27, 0.05], [0, 0.12, -2.33]]}, {"site": "O2", "mean": -2.17, "tensor": [[-1.86, 0.77, -0.46], [0.72, -2.69, 0.94], [-0.59, 1.19, -1.98]]}, {"site": "O3", "mean": -2.19, "tensor": [[-1.68, -0.48, 0.01], [-0.75, -2.35, -0.07], [-0.06, -0.19, -2.54]]}, {"site": "O4", "mean": -2.1, "tensor": [[-3.18, 0.22, -1.16], [0.1, -1.37, 0.04], [-1.21, 0.04, -1.74]]}, {"site": "O5", "mean": -2.18, "tensor": [[-3.06, 0.17, 1.04], [-0.07, -1.43, -0.06], [1.35, -0.11, -2.04]]}], "infrared_active_frequencies_cm-1": [73, 76, 84, 102, 102, 105, 107, 110, 116, 121, 123, 124, 131, 135, 139, 139, 143, 152, 153, 158, 158, 165, 166, 169, 176, 178, 198, 202, 205, 206, 226, 235, 248, 263, 268, 284, 293, 297, 305, 310, 316, 319, 326, 330, 331, 340, 398, 406, 414, 436, 452, 458, 467, 468, 483, 483, 521, 535, 608, 636, 657, 675, 676, 684, 699, 738, 760], "permittivity_that_each_adds": [0.0, 0.04, 0.1, 0.01, 0.41, 0.09, 0.17, 0.0, 0.08, 0.1, 0.04, 0.0, 0.02, 0.08, 0.38, 0.04, 0.26, 0.03, 0.02, 0.13, 0.32, 0.54, 0.62, 1.68, 0.06, 1.45, 0.0, 0.0, 0.02, 0.08, 0.0, 0.0, 0.0, 0.0, 0.02, 0.0, 0.0, 0.0, 0.0, 0.03, 0.02, 0.04, 0.12, 0.01, 0.09, 0.01, 0.02, 0.07, 0.04, 0.0, 0.01, 0.15, 0.1, 0.51, 0.16, 0.28, 0.11, 0.07, 0.26, 0.01, 0.02, 0.34, 0.12, 0.01, 0.0, 0.03, 0.02], "other_optical_frequencies_cm-1": [89, 101, 118, 123, 150, 157, 195, 204, 222, 239, 245, 327, 331, 336, 355, 493, 509, 580, 690, 733, 763], "highest_polar_longitudinal_frequency_cm-1": 777}, "ground_state": {"method": "r²SCAN", "program": "dft", "energy_above_hull_meV_per_atom": 0, "magnetic_order": "antiferromagnetic"}, "notes_on_the_results": {"notes": ["Of the 9.43 that the ions add to the mean permittivity, 1.68 comes from the vibration at 169 cm⁻¹ (kinetic energy 54% Sr, 24% O and 22% Ru) and 1.45 from that at 178 cm⁻¹ (49% Sr, 31% O and 20% Ru). The lowest vibration that adds 0.1 or more is at 84 cm⁻¹ (66% Sr, 24% O and 10% Ru), and adds 0.10. The polar vibrations' mean frequency, weighted by what each adds and taken over inverse squares, is 172 cm⁻¹.", "The lowest optical vibration's kinetic energy is 57% Sr and 39% O, and the highest one's 95% O.", "Where the gap without exact exchange is narrow or closed, as it is here, HSE06's electronic permittivity can be far off.", "For comparison, the crystal was relaxed again and calculated wholly in PBEsol, with a U of 3.5 eV on Ru. Its volume there is 1.9% smaller. Its gap on the k-mesh is then 1.43 eV. That gives a mean electronic permittivity of 5.24 and a static one of 15.4, with the lowest vibration at 69 cm⁻¹. That relaxation, and any run in PBEsol with phonons or Berry phases, count in this record's times, but not in its values.", "The remaining notes are on the crystal's structure and ground state.", "Without a U, the gap in r²SCAN of a compound with moments on an open d shell can be several times too narrow.", "The ground state leaves out spin–orbit coupling, which is strong on Ru, and can change or remove the moments, and with them the order and any gap."]}, "run_times": {"this_property": ["r²SCAN finite-difference Γ-point phonons with their ground state (45 atoms, 48 k-points, spin-polarised): 86 min on 16 vCPUs (Intel Xeon).", "r²SCAN single point with Berry-phase polarisation, 46 runs (45 atoms, 80 k-points, spin-polarised): 81 s to 6.2 min each on 16 vCPUs, summing to 2.9 h.", "HSE06 single point (45 atoms, 18 k-points, spin-polarised): 4.8 min on 16 vCPUs (Intel Xeon).", "HSE06 DFPT permittivity and Born charges with their ground state (45 atoms, 18 k-points, further k-points of its own for the field's response, spin-polarised): 31 min on 32 vCPUs (Intel Xeon).", "PBEsol+U single point (45 atoms, 18 k-points, spin-polarised): 65 s on 4 vCPUs (Intel Xeon).", "PBEsol+U single point (45 atoms, 80 k-points, spin-polarised): 86 s on 16 vCPUs (Intel Xeon).", "PBEsol+U relaxation (45 atoms, 18 k-points, spin-polarised, 6 steps): 35 s on 16 vCPUs (Intel Xeon).", "PBEsol+U single point with band energies, 2 runs (45 atoms, 80 k-points, spin-polarised): 2.4 min (bands at 35 k-points) and 2.5 min (bands at 50 k-points) on 16 vCPUs (Intel Xeon).", "PBEsol+U DFPT Γ-point phonons, permittivity and Born charges with their ground state (45 atoms, 48 k-points, further k-points of its own for the field's response, spin-polarised): 1.8 h on 16 vCPUs (Intel Xeon).", "Together these used 117 vCPU-hours."]}}